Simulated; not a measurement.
{"series": "Fe in conducting borides, oxides and phosphides, on a metal's site", "what_changes": "the host", "about": "These values are gathered from the members' own records, and the series may have further members that aren't given here. A pair of members is compared in the methods that have both. The methods disagree on it if two put it in opposite orders, each by more than any stated margin, and it's otherwise too close to tell if one is within that margin. Signs are counted likewise. A percentage is null where the mean size is within the margin. Agreement between methods doesn't show that they're right.", "quantities": [{"quantity": "the solution energy from the guest's element, with the replaced atom going to its own pure element, in eV", "methods_and_checks": [{"for": ["TiB₂ (Ti site)", "ZrB₂ (Zr site)", "NbB₂ (Nb site)", "MoP (Mo site)", "HfB₂ (Hf site)", "TaB₂ (Ta site)", "IrO₂ (Ir site)"], "about": "Calculated in the DFT code at 0 K, at r²SCAN's structures, which began from a learned potential's search. The other methods are single points. These solution energies haven't been checked against measurements."}, {"for": ["RuO₂ (Ru site)"], "about": "The other methods are single points. These solution energies haven't been checked against measurements."}], "members": [{"member": "TiB₂ (Ti site)", "note": "Its own record lists a doubt.", "r²SCAN": 3.74, "PBEsol": 3.78, "RPBE": 3.5, "optB86b-vdW": 3.7}, {"member": "ZrB₂ (Zr site)", "note": "Its own record lists a doubt.", "r²SCAN": 3.98, "PBEsol": 4.22, "RPBE": 3.8, "optB86b-vdW": 4.08}, {"member": "NbB₂ (Nb site)", "note": "Its own record lists a doubt.", "r²SCAN": 2.16, "PBEsol": 2.25, "RPBE": 2.02, "optB86b-vdW": 2.11}, {"member": "MoP (Mo site)", "r²SCAN": 1.41, "PBEsol": 1.17, "RPBE": 1.13, "optB86b-vdW": 1.15}, {"member": "RuO₂ (Ru site)"}, {"member": "HfB₂ (Hf site)", "note": "Its own record lists a doubt.", "r²SCAN": 3.84, "PBEsol": 4.07, "RPBE": 3.61, "optB86b-vdW": 3.9}, {"member": "TaB₂ (Ta site)", "note": "Its own record lists a doubt.", "r²SCAN": 1.53, "PBEsol": 1.2, "RPBE": 1.0, "optB86b-vdW": 1.06}, {"member": "IrO₂ (Ir site)", "r²SCAN": -1.57, "PBEsol": -1.01, "RPBE": -1.33, "optB86b-vdW": -1.1}]}, {"quantity": "the migration barrier of the guest and a vacancy as a pair, along the easiest direction, in eV", "methods_and_checks": [{"for": ["TiB₂ (Ti site)", "ZrB₂ (Zr site)", "NbB₂ (Nb site)", "MoP (Mo site)", "HfB₂ (Hf site)", "TaB₂ (Ta site)", "IrO₂ (Ir site)"], "about": "Calculated in the DFT code at 0 K, at r²SCAN's structures, which began from a learned potential's search. The other methods are single points. In compounds, activation energies were on average 51% off the measured ones, and 9 of 10 were too high. That misses our mark for the values."}, {"for": ["RuO₂ (Ru site)"], "about": "The other methods are single points. In compounds, activation energies were on average 51% off the measured ones, and 9 of 10 were too high. That misses our mark for the values."}], "members": [{"member": "TiB₂ (Ti site)", "note": "Its own record lists a doubt.", "r²SCAN": 5.25, "PBEsol": 5.35, "RPBE": 4.97, "optB86b-vdW": 5.14}, {"member": "ZrB₂ (Zr site)", "note": "Its own record lists a doubt.", "r²SCAN": 4.69, "PBEsol": 4.8, "RPBE": 4.54, "optB86b-vdW": 4.63}, {"member": "NbB₂ (Nb site)", "note": "A host atom's hop limits the path, and atoms can take wrong sites well under its top. Cycles with two host atoms on wrong sites weren't tried, so the barrier is an upper bound. Its own record lists a doubt.", "r²SCAN": 4.89, "PBEsol": 4.82, "RPBE": 4.55, "optB86b-vdW": 4.54}, {"member": "MoP (Mo site)", "r²SCAN": 3.82, "PBEsol": 3.9, "RPBE": 3.65, "optB86b-vdW": 3.77}, {"member": "RuO₂ (Ru site)"}, {"member": "HfB₂ (Hf site)", "note": "A host atom's hop limits the path, and atoms can take wrong sites well under its top. Cycles with two host atoms on wrong sites weren't tried, so the barrier is an upper bound. Its own record lists a doubt.", "r²SCAN": 5.07, "PBEsol": 5.11, "RPBE": 4.78, "optB86b-vdW": 4.91}, {"member": "TaB₂ (Ta site)", "note": "A host atom's hop limits the path, and atoms can take wrong sites well under its top. Cycles with two host atoms on wrong sites weren't tried, so the barrier is an upper bound. Its own record lists a doubt.", "r²SCAN": 4.92, "PBEsol": 5.08, "RPBE": 4.64, "optB86b-vdW": 4.71}, {"member": "IrO₂ (Ir site)", "note": "Its own record lists a doubt.", "r²SCAN": 4.36, "PBEsol": 4.28, "RPBE": 3.74, "optB86b-vdW": 4.11}]}, {"quantity": "the activation energy at a fixed concentration of vacancies, in eV", "methods_and_checks": [{"for": ["TiB₂ (Ti site)", "ZrB₂ (Zr site)", "NbB₂ (Nb site)", "MoP (Mo site)", "HfB₂ (Hf site)", "TaB₂ (Ta site)", "IrO₂ (Ir site)"], "about": "Calculated in the DFT code at 0 K, at r²SCAN's structures, which began from a learned potential's search. The other methods are single points. In compounds, activation energies were on average 51% off the measured ones, and 9 of 10 were too high. That misses our mark for the values."}, {"for": ["RuO₂ (Ru site)"], "about": "The other methods are single points. In compounds, activation energies were on average 51% off the measured ones, and 9 of 10 were too high. That misses our mark for the values."}], "members": [{"member": "TiB₂ (Ti site)", "note": "Its own record lists a doubt.", "r²SCAN": 5.22, "PBEsol": 5.22, "RPBE": 4.89, "optB86b-vdW": 5.03}, {"member": "ZrB₂ (Zr site)", "note": "Its own record lists a doubt.", "r²SCAN": 4.69, "PBEsol": 4.75, "RPBE": 4.51, "optB86b-vdW": 4.59}, {"member": "NbB₂ (Nb site)", "note": "A host atom's hop limits the path, and atoms can take wrong sites well under its top. Cycles with two host atoms on wrong sites weren't tried, so the barrier is an upper bound. Its own record lists a doubt.", "r²SCAN": 4.88, "PBEsol": 4.83, "RPBE": 4.56, "optB86b-vdW": 4.56}, {"member": "MoP (Mo site)", "r²SCAN": 3.75, "PBEsol": 3.85, "RPBE": 3.59, "optB86b-vdW": 3.71}, {"member": "RuO₂ (Ru site)"}, {"member": "HfB₂ (Hf site)", "note": "A host atom's hop limits the path, and atoms can take wrong sites well under its top. Cycles with two host atoms on wrong sites weren't tried, so the barrier is an upper bound. Its own record lists a doubt.", "r²SCAN": 5.15, "PBEsol": 5.15, "RPBE": 4.83, "optB86b-vdW": 4.95}, {"member": "TaB₂ (Ta site)", "note": "A host atom's hop limits the path, and atoms can take wrong sites well under its top. Cycles with two host atoms on wrong sites weren't tried, so the barrier is an upper bound. Its own record lists a doubt.", "r²SCAN": 4.94, "PBEsol": 5.16, "RPBE": 4.73, "optB86b-vdW": 4.81}, {"member": "IrO₂ (Ir site)", "note": "Its own record lists a doubt.", "r²SCAN": 4.35, "PBEsol": 4.3, "RPBE": 3.73, "optB86b-vdW": 4.13}]}, {"quantity": "the binding energy of the lowest pair of the guest and a vacancy, positive where they attract, in eV", "methods_and_checks": [{"for": ["TiB₂ (Ti site)", "ZrB₂ (Zr site)", "NbB₂ (Nb site)", "MoP (Mo site)", "HfB₂ (Hf site)", "TaB₂ (Ta site)", "IrO₂ (Ir site)"], "about": "Calculated in the DFT code at 0 K, at r²SCAN's structures, which began from a learned potential's search. The other methods are single points. In compounds, activation energies were on average 51% off the measured ones, and 9 of 10 were too high. That misses our mark for the values."}, {"for": ["RuO₂ (Ru site)"], "about": "The other methods are single points. In compounds, activation energies were on average 51% off the measured ones, and 9 of 10 were too high. That misses our mark for the values."}], "members": [{"member": "TiB₂ (Ti site)", "note": "Its own record lists a doubt.", "r²SCAN": 0.04, "PBEsol": 0.12, "RPBE": 0.08, "optB86b-vdW": 0.11}, {"member": "ZrB₂ (Zr site)", "note": "Its own record lists a doubt.", "r²SCAN": 0.0, "PBEsol": 0.05, "RPBE": 0.03, "optB86b-vdW": 0.04}, {"member": "NbB₂ (Nb site)", "note": "A host atom's hop limits the path, and atoms can take wrong sites well under its top. Cycles with two host atoms on wrong sites weren't tried, so the barrier is an upper bound. Its own record lists a doubt.", "r²SCAN": 0.01, "PBEsol": -0.01, "RPBE": -0.01, "optB86b-vdW": -0.02}, {"member": "MoP (Mo site)", "r²SCAN": 0.07, "PBEsol": 0.05, "RPBE": 0.06, "optB86b-vdW": 0.05}, {"member": "RuO₂ (Ru site)"}, {"member": "HfB₂ (Hf site)", "note": "A host atom's hop limits the path, and atoms can take wrong sites well under its top. Cycles with two host atoms on wrong sites weren't tried, so the barrier is an upper bound. Its own record lists a doubt.", "r²SCAN": -0.08, "PBEsol": -0.04, "RPBE": -0.05, "optB86b-vdW": -0.04}, {"member": "TaB₂ (Ta site)", "note": "A host atom's hop limits the path, and atoms can take wrong sites well under its top. Cycles with two host atoms on wrong sites weren't tried, so the barrier is an upper bound. Its own record lists a doubt.", "r²SCAN": -0.02, "PBEsol": -0.08, "RPBE": -0.09, "optB86b-vdW": -0.09}, {"member": "IrO₂ (Ir site)", "note": "Its own record lists a doubt.", "r²SCAN": 0.01, "PBEsol": -0.03, "RPBE": 0.0, "optB86b-vdW": -0.02}]}]}